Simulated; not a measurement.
{"formula": "ZnGeAs2", "space_group": "I-42d", "property": "relaxed structure and ground state", "method": {"name": "r²SCAN", "program": "ABINIT 10.8.3", "in_general": "The crystal is relaxed with density functional theory in ABINIT, a plane-wave PAW code, using r²SCAN, a meta-GGA functional, with spin. DFT starts from a learned potential's guess (PET-MAD or PET-OMat) where that lies near the starting structure, and from the starting structure too where the guess goes far. A few collinear magnetic orders are tried wherever a moment survives, and the relaxation keeps the starting symmetry unless such an order lowers it. All this is at 0 K, for perfectly ordered crystals, without zero-point energy, spin–orbit coupling, a Hubbard U or long-range dispersion forces. ABINIT's PAW files are the JTH set, which was made with PBE."}, "structure": {"cell": {"a": 5.675, "c": 11.206}, "sites": [["Zn", "4a", 0, 0, 0], ["Ge", "4b", 0, 0, 0.5], ["As", "8d", 0.2505, 0.25, 0.125]], "relaxed_in": "r²SCAN", "starting_structure": "a measured one from the Crystallography Open Database", "before_relaxation": {"space_group": "I-42d", "cell": {"a": 5.67, "c": 11.15}, "sites": [["Zn", "4a", 0, 0, 0], ["Ge", "4b", 0, 0, 0.5], ["As", "8d", 0.264, 0.25, 0.125]]}}, "values": {"volume_Å3_per_atom": 22.56, "density_g_per_cm3": 5.3, "formation_energy_eV_per_atom": -0.228, "band_gap_eV": 0.56, "least_direct_gap_eV": 0.56, "magnetic_order": "none"}, "measured": ["Measured at an unlisted temperature: a = 5.670 Å and c = 11.150 Å (Pfister, Acta Crystallographica 11, 221, 1958; COD 2310650). The relaxed volume is 0.7% larger. In the measured cell, the relaxed fractional coordinates put every atom within 0.08 Å of its measured place."], "notes_on_the_results": {"notes": ["Relaxed ZnGeAs₂: space group I-42d, 8 atoms in the primitive cell, 22.56 Å³ per atom, 5.30 g/cm³", "Neighbours: Zn has 4 As at 2.45 Å [ZnAs₄ tetrahedron]. Ge has 4 As at 2.45 Å [GeAs₄ tetrahedron]. As has 2 Ge at 2.45 Å and 2 Zn at 2.45 Å. The shortest Zn–Zn distance is 3.99 Å, Zn–Ge 3.99 Å and Ge–Ge 3.99 Å.", "Formation energy: −0.228 eV per atom, from hcp Zn (space group P6_3/mmc), Ge (space group Fd-3m) and black As (space group Cmce, not its usual form).", "Magnetism: no moments survive from a start with parallel spins.", "Band gap (r²SCAN): 0.56 eV, direct, at Γ."]}, "run_times": {"this_calculation": ["ABINIT, r²SCAN single point, 3 runs (8 atoms): from 2.8 min (32 k-points, spin-polarised, light settings) to 3.5 min (128 k-points) on 16 vCPUs (AMD EPYC), summing to 9.8 min.", "The learned potential PET-OMat, finite-difference Hessian to precondition DFT's relaxation (8 atoms): 9 s on 4 vCPUs (AMD EPYC).", "ABINIT, r²SCAN relaxation (8 atoms, 75 k-points, 3 steps): 7.9 min on 16 vCPUs (AMD EPYC).", "ABINIT, r²SCAN single point with band energies (8 atoms, 147 k-points, bands at 83 k-points): 5.3 min on 16 vCPUs (AMD EPYC).", "Together these used 6.1 vCPU-hours."]}}